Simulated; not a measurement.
{"series": "Loss of a proton from W(VI) with n × silicate, at a net charge of 0", "what_changes": "the number of ligands, n", "about": "These values are gathered from the members' own records, and the series may have further members that aren't given here. A pair of members is compared in the methods that have both. The methods disagree on it if two put it in opposite orders, each by more than any stated margin, and it's otherwise too close to tell if one is within that margin. Signs are counted likewise. A percentage is null where the mean size is within the margin. Agreement between methods doesn't show that they're right.", "quantities": [{"quantity": "pKa, with 12 outer waters", "methods_and_checks": ["Single points in def2-TZVPD and SMD water, with any CCSD(T) in a local approximation (DLPNO) and near its basis limit, on B3LYP-D4's structures and vibrations of the lowest forms that a learned potential proposed, at 25 °C. Any CCSD(T) has ωB97M-V's outer waters. All methods share their arrangements, which scatter by about 6 kJ/mol a solute, so small differences between members may be chance. Against 183 pKa values of complexes and oxoacids that were measured, or follow from measured constants, ωB97M-V's values with 12 outer waters were 1.6 powers of ten off on average (26% of their mean size), with a mean error of −0.3. The other methods' average misses were: PBE0-D3(BJ) 2.2, r²SCAN-D4 2.6, CCSD(T) 2.1 (on 81). Between like-charged cases that differ only in the ion or the ligand, the 1548 changes were off by 55% of their measured mean size, and 90% of the 1221 of a power of ten or more had the right sign. Within one oxidation state, the 563 changes were off by 80% of their measured mean size, and 85% of the 362 of a power of ten or more had the right sign. The check of ωB97M-V, whose marks were 2 powers of ten, 50% and 85%, was missed. ", {"for": ["n = 1"], "about": "The local approximation can err more for a metal's oxo ions than for other species. On seven such reactions it was within 0.04 eV of canonical CCSD(T) for four, and off by 1.0, 2.2 and 2.3 powers of ten for the rest, the last being for HMnO₄'s pKa with no outer waters, which it puts at −2.0 against the canonical −4.3 (about 50% off)."}], "members": [{"member": "n = 1", "note": "[WO₂(H₃SiO₄)(OH)(H₂O)₂] ⇌ [WO₃(H₃SiO₄)]⁻ + 2 H₂O + H⁺.", "ωB97M-V": 3.4, "PBE0-D3(BJ)": -1.7, "r²SCAN-D4": 1.1, "CCSD(T)": 2.3}, {"member": "n = 2", "note": "[WO₂(H₃SiO₄)₂(H₂O)₂] ⇌ [WO₂(H₃SiO₄)₂(OH)(H₂O)]⁻ + H⁺.", "ωB97M-V": 4.7, "PBE0-D3(BJ)": 3.4, "r²SCAN-D4": 3.1}], "agreement": {"margin": 0.5, "all methods": {"on_each_member's_sign": {"agree": 1, "disagree": 1}, "on_each_pair's_order": {"agree": 1, "disagree": 0}}, "PBE0-D3(BJ) against ωB97M-V": {"on_each_member's_sign": {"agree": 1, "disagree": 1}, "on_each_pair's_order": {"agree": 1, "disagree": 0}, "mean_difference": -3.2, "mean_absolute_difference_as_percent_of_the_mean_size": 79.0, "mean_absolute_difference_in_changes_between_members_as_percent_of_their_mean_size": 292.3}, "r²SCAN-D4 against ωB97M-V": {"on_each_member's_sign": {"agree": 2, "disagree": 0}, "on_each_pair's_order": {"agree": 1, "disagree": 0}, "mean_difference": -1.95, "mean_absolute_difference_as_percent_of_the_mean_size": 48.1, "mean_absolute_difference_in_changes_between_members_as_percent_of_their_mean_size": 53.8}}}, {"quantity": "pKa, with no outer waters", "methods_and_checks": ["Single points in def2-TZVPD and SMD water, with any CCSD(T) in a local approximation (DLPNO) and near its basis limit, on B3LYP-D4's structures and vibrations of the lowest forms that a learned potential proposed, at 25 °C. Each species' form was chosen by ωB97M-V, allowing for outer waters, and so needn't be its lowest without them, or in another method. Against 184 pKa values of complexes and oxoacids that were measured, or follow from measured constants, ωB97M-V's values with no outer waters were 3.7 powers of ten off on average (61% of their mean size), with a mean error of −1.6. The other methods' average misses were: PBE0-D3(BJ) 3.7, r²SCAN-D4 3.6, LC-ωPBE-D3(BJ) 3.8, CCSD(T) 4.3 (on 98). Between like-charged cases that differ only in the ion or the ligand, the 1583 changes were off by 91% of their measured mean size, and 87% of the 1256 of a power of ten or more had the right sign. Within one oxidation state, the 564 changes were off by 118% of their measured mean size, and 85% of the 363 of a power of ten or more had the right sign. The check of ωB97M-V, whose marks were 2 powers of ten, 50% and 85%, was missed. ", {"for": ["n = 1"], "about": "The local approximation can err more for a metal's oxo ions than for other species. On seven such reactions it was within 0.04 eV of canonical CCSD(T) for four, and off by 1.0, 2.2 and 2.3 powers of ten for the rest, the last being for HMnO₄'s pKa with no outer waters, which it puts at −2.0 against the canonical −4.3 (about 50% off)."}], "members": [{"member": "n = 1", "note": "[WO₂(H₃SiO₄)(OH)(H₂O)₂] ⇌ [WO₃(H₃SiO₄)]⁻ + 2 H₂O + H⁺.", "ωB97M-V": 0.3, "PBE0-D3(BJ)": 1.3, "r²SCAN-D4": 2.5, "LC-ωPBE-D3(BJ)": 2.2, "CCSD(T)": 0.9}, {"member": "n = 2", "note": "[WO₂(H₃SiO₄)₂(H₂O)₂] ⇌ [WO₂(H₃SiO₄)₂(OH)]⁻ + H₂O + H⁺.", "ωB97M-V": 0.9, "PBE0-D3(BJ)": 2.7, "r²SCAN-D4": 2.4, "LC-ωPBE-D3(BJ)": 2.8}], "agreement": {"margin": 0.5, "all methods": {"on_each_member's_sign": {"agree": 1, "disagree": 0, "too_close_to_tell": 1}, "on_each_pair's_order": {"agree": 0, "disagree": 0, "too_close_to_tell": 1}}, "PBE0-D3(BJ) against ωB97M-V": {"on_each_member's_sign": {"agree": 1, "disagree": 0, "too_close_to_tell": 1}, "on_each_pair's_order": {"agree": 1, "disagree": 0}, "mean_difference": 1.4, "mean_absolute_difference_as_percent_of_the_mean_size": 233.3, "mean_absolute_difference_in_changes_between_members_as_percent_of_their_mean_size": 133.3}, "r²SCAN-D4 against ωB97M-V": {"on_each_member's_sign": {"agree": 1, "disagree": 0, "too_close_to_tell": 1}, "on_each_pair's_order": {"agree": 0, "disagree": 0, "too_close_to_tell": 1}, "mean_difference": 1.85, "mean_absolute_difference_as_percent_of_the_mean_size": 308.3, "mean_absolute_difference_in_changes_between_members_as_percent_of_their_mean_size": 116.7}, "LC-ωPBE-D3(BJ) against ωB97M-V": {"on_each_member's_sign": {"agree": 1, "disagree": 0, "too_close_to_tell": 1}, "on_each_pair's_order": {"agree": 1, "disagree": 0}, "mean_difference": 1.9, "mean_absolute_difference_as_percent_of_the_mean_size": 316.7, "mean_absolute_difference_in_changes_between_members_as_percent_of_their_mean_size": 0.0}}}]}